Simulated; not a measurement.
{"formula": "Cr2Rh9Zn", "space_group": "P4/mmm", "property": "plasma frequency and Fermi velocity", "method": {"name": "r²SCAN", "program": "The DFT code and BoltzTraP2 26.3.1", "known_error": "In our tests on 28 metals, its plasma frequencies missed the measured ones by 13% in the median and were mostly too high, most of all in the magnets Fe and FeSn, at 1.7 and 2.6 times the measured."}, "notes": ["BoltzTraP2 interpolated the bands from 2907 irreducible k-points. The sums over the Fermi surface are at 300 K, without spin–orbit coupling. The plasma frequency is Drude's, unscreened. All electrons are taken to have one mean free path λ, which isn't calculated. Correlations that make electrons heavier are left out.", "These are the figures of the magnetic order that is given, and can change much with that order.", "The remaining notes are on the crystal's structure and ground state.", "r²SCAN puts the magnetic metals Cr, Fe and Co too low in energy beside many of their compounds, so one that has been made can seem unstable, most of all where that element is among its competing phases.", "r²SCAN can give a metal moments that are too large, or that the real one lacks, and can choose the wrong order."], "values": {"plasma_frequency_eV": 4.1, "rms_fermi_velocity_1e5_m_per_s": 2.82, "resistivity_times_mean_free_path_1e-16_ohm_m2": 9.17, "lowest_plasma_frequency_eV": 2.96, "highest_plasma_frequency_eV": 4.57, "resistivity_times_mean_free_path_along_best_axis_1e-16_ohm_m2": 7.6, "resistivity_times_mean_free_path_along_worst_axis_1e-16_ohm_m2": 15.6}, "structure": {"cell": {"a": 3.783, "c": 11.383}, "sites": [["Cr", "2g", 0, 0, 0.3305], ["Rh", "1c", 0.5, 0.5, 0], ["Rh", "2e", 0, 0.5, 0.5], ["Rh", "2h", 0.5, 0.5, 0.3352], ["Rh", "4i", 0, 0.5, 0.1698], ["Zn", "1a", 0, 0, 0]], "relaxed_in": "r²SCAN", "starting_structure": "a calculated one from the Alexandria database"}, "ground_state": {"method": "r²SCAN", "program": "dft", "energy_above_hull_meV_per_atom": 23, "magnetic_order": "antiferromagnetic"}, "notes_on_the_results": {"notes": ["The plasma frequency is 4.57 eV in the ab plane and 2.96 along c, with a root mean square of 4.10. On their own k-mesh, these sums have 1.10 states per eV and atom at the Fermi level.", "The resistivity times λ is 7.60 × 10⁻¹⁶ Ω m² in the ab plane and 15.6 along c, with a harmonic mean of 9.17."]}, "run_times": {"this_property": ["r²SCAN single point with band energies, 33 runs (24 atoms, 294 k-points, spin-polarised): from 35 s (bands at 32 k-points) to 2.2 min (bands at 224 k-points) on 16 vCPUs, summing to 55 min.", "BoltzTraP2, band interpolation and Boltzmann transport, 6 runs (24 atoms): from 5 s (50 bands, 32 irreducible k-points) to 1.7 min (52 bands, 2,907 irreducible k-points) on 4 vCPUs (AMD EPYC), summing to 2.6 min.", "Together these used 15 vCPU-hours."]}}